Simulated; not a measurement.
{"formula": "NiZrF6", "space_group": "R-3", "property": "relaxed structure and formation energy", "method": {"name": "r²SCAN+U (U = 2.4 eV on Ni)", "program": "dft", "known_error": "On oxides and halides with a U in our tests, it missed measured formation enthalpies by 0.03 eV per atom and volumes by 1% on average. Its competing phases and elements may have used one too. Put on one zero, their energies agreed within 0.13 meV per atom in nine of ten, but about one magnetic run in fifty ended in another state."}, "notes": ["A learned potential took the relaxation's first steps, and DFT finished it. No distortion of lower symmetry was looked for, except any that an order of spins or orbitals brings, so the crystal may be unstable against one.", "The hull is built from a list of measured and predicted phases of these elements, in the same method. Most of those were relaxed by a learned potential and then loosely by DFT, which in a few left the potential's cell as it was.", "The energies of the metals with a U, and of O₂, F₂ and Cl₂, each have a shift that is fitted to measured formation enthalpies.", "In our tests on fluorides of Cr and Co, the method favoured the metal's higher valence by about 0.2 eV per metal atom, which bears on the energy above the hull.", "The formation energy is relative to Ni's fitted energy, ω-Zr (not its usual form) and F₂'s fitted energy.", "Its gap is called direct or indirect in the zone of the magnetic cell, which is twice as large as the crystal's primitive cell and folds its bands.", "In our tests on five chlorides and bromides, the gap in r²SCAN with a U was up to 1.5 eV too narrow. We have tested no fluoride, whose gap may be several eV too narrow.", "r²SCAN+U can choose the wrong magnetic order, or give one to a crystal that really has none."], "values": {"formation_energy_eV_per_atom": -3.386, "energy_above_hull_meV_per_atom": 19, "band_gap_eV": 5.43, "gap_is_direct": false, "least_direct_gap_eV": 5.45, "density_g_per_cm3": 3.81, "volume_Å3_per_atom": 14.39, "magnetic_order": "antiferromagnetic", "kind_of_order_is_decided_in_this_method": true, "net_moment_μB_per_formula_unit": 0.0, "dimensions_of_bonding": 3, "is_polar": false, "nearest_neighbours_Å": {"Ni–F": 2.0, "Zr–F": 2.02}, "neighbours": {"Ni": "6 F at 2.00 Å [NiF₆ octahedron]", "Zr": "6 F at 2.02 Å [ZrF₆ octahedron]", "F": "1 Ni at 2.00 Å and 1 Zr at 2.02 Å (Ni–F–Zr 149°)"}, "shortest_distances_of_other_pairs_Å": {"Ni–Zr": 3.86}, "lowest_mixture_of_other_formulas": [{"formula": "ZrF4", "space_group": "P2_1/c", "share_of_atoms": 0.625, "formation_energy_eV_per_atom": -4.062, "structure_is_from": "the Materials Project"}, {"formula": "NiF2", "space_group": "P4_2/mnm", "share_of_atoms": 0.375, "formation_energy_eV_per_atom": -2.309, "structure_is_from": "the Materials Project"}], "energy_above_that_mixture_meV_per_atom": 19}, "structure": {"cell": {"a": 5.345, "c": 13.961}, "sites": [["Ni", "3a", 0, 0, 0], ["Zr", "3b", 0, 0, 0.5], ["F", "18f", 0.0022, 0.4003, 0.7499]], "relaxed_in": "r²SCAN+U (U = 2.4 eV on Ni)", "before_relaxation": {"source": "a guess, made by putting other elements into another crystal's structure, and relaxing or resizing it with learned potentials", "space_group": "R-3", "cell": {"a": 5.578, "c": 13.806}, "sites": [["Ni", "3a", 0, 0, 0], ["Zr", "3b", 0, 0, 0.5], ["F", "18f", 0.0021, 0.4463, 0.7494]]}}, "notes_on_the_results": {"notes": ["Through its 6 F, Ni shares corners with 6 Zr. Through its 6 F, Zr shares corners with 6 Ni.", "Another structure of this formula, one from the Materials Project in space group Fm-3m, lies 5 meV per atom above the crystal, which counts as a tie, and its volume is about 12% larger.", "Occupations of the d shells' natural orbitals, out of 1 for each spin, with U = 2.4 eV on Ni: Ni, majority 1.00 × 5 and minority 1.00 × 3, 0.09 × 2."]}, "run_times": {"relaxation_and_ground_state": ["The learned potential PET-OMat, first guess at the structure, which DFT may not use (8 atoms): 10 s on 4 vCPUs (Intel Xeon).", "r²SCAN+U single point, 8 runs: from 6 s (8 atoms, 98 k-points, light settings) to 20 s (8 atoms, 400 k-points, spin-polarised) on 4 vCPUs (AMD EPYC), summing to 91 s.", "r²SCAN+U single point, 3 runs (16 atoms, spin-polarised): from 9 s (64 k-points, light settings) to 24 s (200 k-points) on 16 vCPUs (AMD EPYC), summing to 43 s.", "r²SCAN+U relaxation (8 atoms, 4×4×4 k-mesh, spin-polarised, 8 steps): 19 s on 4 vCPUs (AMD EPYC).", "r²SCAN+U single point with band energies, 2 runs (16 atoms, 200 k-points, spin-polarised): 40 s (bands at 133 k-points) and 60 s (bands at 44 k-points) on 16 vCPUs.", "Together these used 46 vCPU-minutes."]}}